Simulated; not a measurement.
{"molecule": "Ti(OMe)", "what": "How methoxotitanium ionises, takes up an electron and breaks into ions, in the gas", "formula": "CH3OTi", "ligands": {"OMe": "methoxo"}, "about": "Each species is calculated as one molecule in vacuum, in its lowest form found. Molecules are chosen to fill series, and some have never been made.", "series": ["The ions of M(OMe), in the gas", "The ions of TiX, in the gas", "The ions of TiClₙ(OMe), in the gas", "The ions of Ti(OMe)ₙ, in the gas", "Ions by the loss of OMe from M(OMe), in the gas", "Ions by the loss of X from TiX, in the gas", "Ions by the loss of OMe from TiClₙ(OMe), in the gas", "Ions by the loss of OMe from Ti(OMe)ₙ, in the gas"], "method": {"program": "PySCF 2.15.1, with density fitting. Our own code converges most of its orbitals, by direct minimisation, moves the atoms, and does some of its sums in a faster order.", "structures": "Relaxed in ωB97X-D3(BJ) and def2-TZVP (def2-SVP on C and H past 12 atoms), with core potentials beyond Kr, and with diffuse s and p functions for an anion. Differences of its forces gave the harmonic vibrations. Hirshfeld's charges and spins rest on spherical, spin-restricted Hartree–Fock atoms in their ground configurations, with fractional fillings.", "search": "A neutral's shapes, conformers and spins were searched with the learned potential OrbMol-v2, and then with DFT. Each ion was relaxed in its likely spins, first in def2-SVP, from the neutral's structure, from forms that the potential proposed and, with up to 8 atoms, from stretched and bent ones. It's the lowest form that any start reached, even if its bonds changed. Other isomers weren't searched for, and may lie lower.", "energies": "Differences of single points on those structures, with all electrons and scalar relativity (X2C), in x2c-TZVPPall with diffuse s, p and d functions (on H, x2c-TZVPall with a diffuse s). Each electronic state is the lowest found in ωB97X-D3(BJ), and the other methods start from it. Open shells are unrestricted, and so is a singlet where that was found to lower it. The main method is ωB97M-V, whose VV10 term is added after convergence, and B2GP-PLYP is a double hybrid. Each species has the spin that is lowest in ωB97M-V, unless all three other functionals put another lower. PBE0, and r²SCAN more so, tend to spread a hole or an extra electron too widely, which makes such ions too stable. An anion counts only if it holds its electron, in ωB97M-V and at its own structure, since the energy of one that doesn't depends on the basis.", "CCSD(T)": "On BHandHLYP's determinant of the same state, in x2c-QZVPPall with diffuse s to f functions (on H, x2c-TZVPPall with diffuse s and p). The empty orbitals are cut to the natural ones with fillings over about 10⁻⁴, and MP2 adds the rest. The valence is correlated, with the outer core of groups 1 to 12 and the filled d shell of groups 13 and 14. It isn't extrapolated to a complete basis.", "shared_terms": "Every method's value includes the same spin–orbit shift, from two-component X2C with Boettger's screening, in a split-valence basis, with 30% exact and 70% non-collinear Slater exchange, whose spin part is scaled where a transition metal's spin would otherwise change. In tests that scaling itself lowered a state by up to 0.14 eV (2% of an ionisation energy), and which states had it isn't recorded. The shift can also miss much of a degenerate level's lowering, which matters most in small radicals of heavy metals. Adiabatic values and thresholds are for 0 K, with the same unscaled zero-point energies. Vertical ones have none. An affinity is positive where the anion lies below the neutral.", "neutrals_whose_search_was_refined_in_PBE0-D3(BJ)_in_dft": ["OCH3"]}, "checks_against_measurements": ["On 24 measured vertical ionisation energies of transition metals' compounds (d⁰ and d¹⁰ halides and oxides, metallocenes and two carbonyls), ωB97M-V is off by a mean of 0.22 eV (2.3%), which passes the limit of 5% that was set beforehand, as do its trends. It had no case like this one, so this counts as unchecked.", "On 23 measured adiabatic ionisation energies of transition metals' compounds (small oxides, carbonyls, Cp compounds and three monofluorides), ωB97M-V is off by a mean of 0.22 eV (2.9%), which passes the limit of 5% that was set beforehand, as do its trends. It had no case like this one, so this counts as unchecked.", "On 36 measured adiabatic electron affinities of transition metals' compounds (mostly oxides and carbonyls, with only two halides), ωB97M-V is off by a mean of 0.20 eV (9.8%), which passes the limit of 12% that was set beforehand, as do its trends. It had no case like this one, so this counts as unchecked.", "On 14 measured vertical detachment energies (two thirds of them of metal halides' closed-shell anions), ωB97M-V is off by a mean of 0.13 eV (2.7%), but that is too few to judge. It gave no value for 1 more. Its mean signed error is -2.0%, and its largest is 0.22 eV. Its differences between related molecules are 17% off, and 5 of the 5 that are clearly not zero have the right sign. The other methods' mean errors are PBE0-D3(BJ) 11.1% on 14, r²SCAN-D4 15.0% on 14, B2GP-PLYP-D3(BJ) 5.4% on 14, CCSD(T) 1.2% on 14.", "On 16 measured thresholds of dissociative ionisation (of halomethanes, three hydrides and three carbonyls), ωB97M-V is off by a mean of 0.25 eV (2.1%), which passes the limit of 3% that was set beforehand, as do its trends. It had no case like this one, so this counts as unchecked.", "Vertical affinities and the other thresholds have no check of their own."], "check_of_the_search": "120 of these molecules, of up to 25 atoms, were drawn at random and calculated again from other starts, with twice the search. Of 63 main-group ones, 59 kept their ionisation energies and adiabatic affinity within 0.05 eV (about 0.5% of an ionisation energy), and in 1 a value changed by over 0.2 eV or only one search found the ion. Of 57 with a transition metal, 54 kept their ionisation energies and adiabatic affinity within 0.05 eV (about 0.5% of an ionisation energy), and in none a value changed by over 0.2 eV or only one search found the ion.", "check_in_a_second_code": "Psi4 1.11 repeated ωB97M-V's single points for 56 small molecules drawn at random, from its own first guess and with no search for the electronic state. Of 99 adiabatic ionisation energies and affinities, 88 agree within 0.02 eV (about 0.2% of an ionisation energy, or 1% of an affinity), and 9 differ by over 0.1 eV. In 8 of those Psi4's total energies are the higher, as they would be if it stopped in a higher state. The median difference is 0.3 meV. ", "doubts": ["Some of these results are doubtful; see the notes after them."], "ionisation": {"vertical_ionisation_energy": {"eV": {"ωB97M-V": 6.19, "PBE0-D3(BJ)": 6.27, "r²SCAN-D4": 6.2, "B2GP-PLYP-D3(BJ)": 6.16, "CCSD(T)": 6.38}, "agreement": "They agree on its sign, and span 0.22 eV (4% of ωB97M-V's).", "of_which_eV": {"spin–orbit": 0.0}}, "adiabatic_ionisation_energy": {"eV": {"ωB97M-V": 6.04, "PBE0-D3(BJ)": 6.11, "r²SCAN-D4": 6.04, "B2GP-PLYP-D3(BJ)": 5.98, "CCSD(T)": 6.0}, "agreement": "They agree on its sign, and span 0.13 eV (2% of ωB97M-V's).", "of_which_eV": {"zero-point": 0.02, "spin–orbit": 0.0}}, "the_ion's_relaxation_from_the_neutral's_structure_in_ωB97M-V_eV": -0.17, "the_orbital_that_is_emptied_in_ωB97M-V": {"percent_on": {"Ti 3d": 88, "beyond the free atoms' filled and partly filled shells": 6}, "rms_radius_Å": 1.1, "without_that_electron_it_is_a": "triplet"}}, "attachment": {"vertical_electron_affinity": {"eV": {"ωB97M-V": 0.69, "PBE0-D3(BJ)": 0.55, "r²SCAN-D4": 0.52, "B2GP-PLYP-D3(BJ)": 0.62, "CCSD(T)": 0.82}, "agreement": "They agree on its sign, and span 0.30 eV (43% of ωB97M-V's).", "of_which_eV": {"spin–orbit": 0.0}}, "adiabatic_electron_affinity": {"eV": {"ωB97M-V": 0.77, "PBE0-D3(BJ)": 0.61, "r²SCAN-D4": 0.56, "B2GP-PLYP-D3(BJ)": 0.71, "CCSD(T)": 0.88}, "agreement": "They agree on its sign, and span 0.32 eV (42% of ωB97M-V's).", "of_which_eV": {"zero-point": 0.02, "spin–orbit": 0.0}}, "anion's_vertical_detachment_energy": {"eV": {"ωB97M-V": 0.82, "PBE0-D3(BJ)": 0.66, "r²SCAN-D4": 0.6, "B2GP-PLYP-D3(BJ)": 0.75, "CCSD(T)": 0.94}, "agreement": "They agree on its sign, and span 0.34 eV (41% of ωB97M-V's).", "of_which_eV": {"spin–orbit": 0.0}}, "the_ion's_relaxation_from_the_neutral's_structure_in_ωB97M-V_eV": -0.06, "the_extra_electron's_orbital_in_the_relaxed_anion_in_ωB97M-V": {"percent_on": {"Ti 4s": 78, "beyond the free atoms' filled and partly filled shells": 17}, "rms_radius_Å": 2.7, "without_that_electron_it_is_a": "quartet"}}, "breaking": {"a_threshold_is": "The least energy that an electron has to bring, for two parts at rest in their lowest forms. An ion can appear later than that, since no barrier or rate of breaking is calculated, and attachment happens only at the molecule's resonances, which aren't calculated either. A negative threshold means that the step gives out energy. To break a bond into neutrals or an ion pair, an electron usually has to excite the molecule first, which can take several eV more than the energy given. Only the breaks that are listed were calculated, and another, such as one within a ligand or the loss of H2 or HX, may need less.", "breaks": [{"parts": [{"species": "Ti", "name": "titanium atom", "spins": {"Ti": "triplet", "Ti⁺": "quartet", "Ti⁻": "quartet"}, "in_ωB97M-V_eV": {"adiabatic ionisation energy": 6.6, "adiabatic electron affinity": 0.06}}, {"species": "OCH3", "name": "methoxy radical", "spins": {"OCH3": "doublet", "OCH3⁺": "singlet", "OCH3⁻": "singlet"}, "in_ωB97M-V_eV": {"adiabatic ionisation energy, to OCH3⁺ (rearranged)": 7.17, "adiabatic electron affinity": 1.46}, "notes": ["OCH3⁺ has 1 stretched or broken C–H bond (1.89 Å) and 1 new O–H contact at a bonding distance (0.98 Å).", "In the search's def2-SVP, the lowest form with the neutral's bonds is a triplet 3.5 eV higher, which may not be a minimum."]}], "thresholds": [{"bond dissociation energy at 0 K": "Ti(OMe) → Ti + OCH3", "eV": {"ωB97M-V": 3.8, "PBE0-D3(BJ)": 4.12, "r²SCAN-D4": 4.53, "B2GP-PLYP-D3(BJ)": 3.84, "CCSD(T)": 3.89}, "agreement": "They agree on its sign, and span 0.73 eV (19% of ωB97M-V's).", "of_which_eV": {"zero-point": -0.11, "spin–orbit": 0.0}}, {"dissociative ionisation": "e⁻ + Ti(OMe) → Ti⁺ + OCH3 + 2 e⁻", "eV": {"ωB97M-V": 10.4, "PBE0-D3(BJ)": 10.54, "r²SCAN-D4": 10.64, "B2GP-PLYP-D3(BJ)": 10.66, "CCSD(T)": 10.97}, "agreement": "They agree on its sign, and span 0.57 eV (5% of ωB97M-V's).", "of_which_eV": {"zero-point": -0.11, "spin–orbit": 0.0}, "dissociation_energy_of_Ti(OMe)⁺_into_these_in_ωB97M-V_eV": 4.35}, {"dissociative ionisation": "e⁻ + Ti(OMe) → Ti + OCH3⁺ (rearranged) + 2 e⁻", "eV": {"ωB97M-V": 10.97, "PBE0-D3(BJ)": 11.49, "r²SCAN-D4": 11.97, "B2GP-PLYP-D3(BJ)": 11.02, "CCSD(T)": 11.03}, "agreement": "They agree on its sign, and span 1.00 eV (9% of ωB97M-V's).", "of_which_eV": {"zero-point": 0.0, "spin–orbit": 0.0}, "dissociation_energy_of_Ti(OMe)⁺_into_these_in_ωB97M-V_eV": 4.93}, {"dissociative attachment": "e⁻ + Ti(OMe) → Ti⁻ + OCH3", "eV": {"ωB97M-V": 3.74, "PBE0-D3(BJ)": 3.74, "r²SCAN-D4": 3.7, "B2GP-PLYP-D3(BJ)": 3.96, "CCSD(T)": 3.99}, "agreement": "They agree on its sign, and span 0.29 eV (8% of ωB97M-V's).", "of_which_eV": {"zero-point": -0.11, "spin–orbit": 0.0}, "dissociation_energy_of_Ti(OMe)⁻_into_these_in_ωB97M-V_eV": 4.51}, {"dissociative attachment": "e⁻ + Ti(OMe) → Ti + OCH3⁻", "eV": {"ωB97M-V": 2.33, "PBE0-D3(BJ)": 2.75, "r²SCAN-D4": 3.14, "B2GP-PLYP-D3(BJ)": 2.35, "CCSD(T)": 2.35}, "agreement": "They agree on its sign, and span 0.81 eV (35% of ωB97M-V's).", "of_which_eV": {"zero-point": -0.14, "spin–orbit": 0.0}, "dissociation_energy_of_Ti(OMe)⁻_into_these_in_ωB97M-V_eV": 3.11}, {"ion pair": "e⁻ + Ti(OMe) → Ti⁺ + OCH3⁻ + e⁻", "eV": {"ωB97M-V": 8.94, "PBE0-D3(BJ)": 9.17, "r²SCAN-D4": 9.25, "B2GP-PLYP-D3(BJ)": 9.16, "CCSD(T)": 9.43}, "agreement": "They agree on its sign, and span 0.49 eV (5% of ωB97M-V's).", "of_which_eV": {"zero-point": -0.14, "spin–orbit": 0.0}}]}], "notes": ["In ωB97M-V the lowest dissociative ionisation here is e⁻ + Ti(OMe) → Ti⁺ + OCH3 + 2 e⁻, at 10.40 eV. It's the lowest in the other methods too.", "In ωB97M-V the lowest dissociative attachment here is e⁻ + Ti(OMe) → Ti + OCH3⁻, at 2.33 eV. It's the lowest in the other methods too."]}, "structures": [{"species": "Ti(OMe)", "spin": "quartet", "⟨S²⟩_in_ωB97M-V": 3.75, "spins_relaxed": ["doublet", "quartet"], "electronic_energies_of_other_low_spins_over_this_one_eV": {"doublet": {"ωB97M-V": -0.06, "PBE0-D3(BJ)": 0.2, "r²SCAN-D4": 0.2, "B2GP-PLYP-D3(BJ)": 0.01, "note": "This is a mixture of spins (⟨S²⟩ is 0.93 in ωB97M-V), so the pure doublet's gap may differ much."}}, "starts_relaxed": {"by the learned potential": 50, "by DFT": 10}, "in_ωB97X-D3(BJ)": {"parts": [{"part": "Ti", "count": 1, "Hirshfeld_charge_e": 0.26, "Hirshfeld_spin": 2.96}, {"part": "OMe", "count": 1, "distances_Å": {"Ti–O": 1.819}, "Hirshfeld_charge_e": -0.26, "Hirshfeld_spin": 0.04}], "zero_point_energy_eV": 1.107, "harmonic_wavenumbers_cm⁻¹": "21 50 540 1183 1184 1233 1490 1504 1505 3009 3070 3070", "atoms_Å": "Ti 0.000 0.000 0.000; C -0.019 1.684 -2.732; O -0.021 0.967 -1.540; H -0.282 2.735 -2.557; H 0.971 1.656 -3.204; H -0.745 1.266 -3.441"}}, {"species": "Ti(OMe)⁺", "spin": "triplet", "⟨S²⟩_in_ωB97M-V": 2.01, "spins_relaxed": ["singlet", "triplet"], "electronic_energies_of_other_low_spins_over_this_one_eV": {"singlet": {"ωB97M-V": 0.35, "PBE0-D3(BJ)": 0.42, "r²SCAN-D4": 0.46, "B2GP-PLYP-D3(BJ)": 0.45, "note": "This is a mixture of spins (⟨S²⟩ is 0.96 in ωB97M-V), so the pure singlet's gap may differ much. It's probably about twice as large."}}, "starts_relaxed": {"by the learned potential": 32, "by DFT": 6}, "in_ωB97X-D3(BJ)": {"parts": [{"part": "Ti", "count": 1, "Hirshfeld_charge_e": 1.02, "Hirshfeld_spin": 2.0}, {"part": "OMe", "count": 1, "distances_Å": {"Ti–O": 1.72}, "Hirshfeld_charge_e": -0.02, "Hirshfeld_spin": 0.0}], "zero_point_energy_eV": 1.131, "harmonic_wavenumbers_cm⁻¹": "137 141 600 1152 1157 1162 1480 1488 1491 3081 3179 3179", "atoms_Å": "Ti 0.000 0.000 0.000; C -0.025 1.647 -2.685; O -0.013 0.895 -1.469; H -0.303 2.676 -2.455; H 0.972 1.613 -3.125; H -0.753 1.201 -3.362"}}, {"species": "Ti(OMe)⁻", "spin": "triplet", "⟨S²⟩_in_ωB97M-V": 2.02, "spins_relaxed": ["singlet", "triplet", "quintet"], "electronic_energies_of_other_low_spins_over_this_one_eV": {"singlet": {"ωB97M-V": 0.4, "PBE0-D3(BJ)": 0.38, "r²SCAN-D4": 0.38, "B2GP-PLYP-D3(BJ)": 0.44, "note": "This is a mixture of spins (⟨S²⟩ is 1.02 in ωB97M-V), so the pure singlet's gap may differ much. It's probably about twice as large."}}, "starts_relaxed": {"by the learned potential": 42, "by DFT": 8}, "in_ωB97X-D3(BJ)": {"parts": [{"part": "Ti", "count": 1, "Hirshfeld_charge_e": -0.58, "Hirshfeld_spin": 1.97}, {"part": "OMe", "count": 1, "distances_Å": {"Ti–O": 1.902}, "Hirshfeld_charge_e": -0.42, "Hirshfeld_spin": 0.03}], "zero_point_energy_eV": 1.09, "harmonic_wavenumbers_cm⁻¹": "65 116 486 1164 1172 1197 1475 1498 1500 2944 2980 2984", "atoms_Å": "Ti 0.000 0.000 0.000; C -0.266 1.860 -2.495; O -0.221 1.488 -1.163; H -0.471 2.939 -2.596; H 0.684 1.661 -3.019; H -1.057 1.329 -3.053"}}], "notes_on_the_results": {"doubts": ["ωB97M-V is 0.58 eV from CCSD(T) for e⁻ + Ti(OMe) → Ti⁺ + OCH3 + 2 e⁻ (and over 0.35 eV for 1 more threshold), so the main value is unsure.", "The methods disagree on the spin of Ti(OMe): the doublet is lower in ωB97M-V, by up to 0.06 eV. The relaxed Ti(OMe) is taken as the quartet in every method.", "The methods disagree on the spin of Ti: the quintet is lower in r²SCAN-D4, by up to 0.37 eV. The relaxed Ti is taken as the triplet in every method."]}, "run_times": ["search over shapes, conformers and spins, with the learned potential OrbMol-v2 (6 atoms): 21 s on 4 vCPUs (AMD EPYC).", "ωB97X-D3(BJ) relaxations of a neutral species, with its vibrations, and its single points in four functionals and with spin–orbit coupling, and its ions at that structure, its Hartree–Fock orbitals and its dipole in small fields, in PySCF, 3 runs (1 to 6 atoms): 64 to 701 s each on 4 vCPUs (AMD EPYC).", "CCSD(T) in a quadruple-zeta basis, in PySCF, 3 runs (6 atoms): 159 to 679 s each on 8 vCPUs (AMD EPYC, Intel Xeon).", "search over the ions' shapes, conformers and spins, with the learned potential OrbMol-v2, 2 runs (5 to 6 atoms): 30 to 34 s each on 4 vCPUs (AMD EPYC).", "ωB97X-D3(BJ) relaxations of a cation, with its vibrations, and its single points in four functionals and with spin–orbit coupling, in PySCF, 3 runs (1 to 6 atoms): 30 to 671 s each on 4 vCPUs (AMD EPYC).", "ωB97X-D3(BJ) relaxations of an anion, with its vibrations, and its single points in four functionals and with spin–orbit coupling, in PySCF, 3 runs (1 to 6 atoms): 57 to 1,043 s each on 4 vCPUs (AMD EPYC, Intel Xeon).", "CCSD(T) in a quadruple-zeta basis, in PySCF, 6 runs (1 to 5 atoms): 11 to 30 s each on 4 vCPUs (AMD EPYC)."]}